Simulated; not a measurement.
{"formula": "LaRu2", "space_group": "P6_3/mmc", "property": "Bader charges", "method": {"name": "r²SCAN, with Bader's analysis of the density", "program": "our DFT code", "known_error": "In our tests on over 100 crystals, our DFT code's and VASP's mean charges of an element differed by 0.01 e in the median, and by about 0.3 e at most, in perchlorates, where our DFT code's match a calculation with all the electrons."}, "notes": ["A Bader charge is not an oxidation state: in a salt it's usually smaller, and in an alloy it also counts how the atoms share the space.", "Our own script averages the atoms' charges, and gives any maximum of the density on a bond between two like atoms of a non-metal or metalloid to those atoms.", "Electrons between the atoms, as in an electride, count as an atom's unless the density has a maximum there."], "structure": {"cell": {"a": 5.304, "c": 9.275}, "sites": [["La", "4f", "1/3", "2/3", 0.0695], ["Ru", "2a", 0, 0, 0], ["Ru", "6h", 0.8313, 0.6626, 0.25]], "relaxed_in": "r²SCAN", "starting_structure": "a calculated one from the Open Quantum Materials Database"}, "values": {"mean_charges_e": {"La": 1.28, "Ru": -0.64}, "mean_basin_volumes_Å3": {"La": 19.3, "Ru": 18.6}}, "ground_state": {"method": "r²SCAN", "program": "our DFT code", "energy_above_hull_meV_per_atom": 38, "magnetic_order": "none"}, "run_times": {"this_property": ["Our DFT code, r²SCAN single point with Bader charges (12 atoms, 600 k-points): 66 s on 4 vCPUs (Intel Xeon)."]}}